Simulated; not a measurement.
{"formula": "Tl3AsO4", "space_group": "P6_3", "property": "lattice thermal conductivity", "of": {"temperature_K": 600}, "method": {"name": "the phonons' Boltzmann equation with three-phonon, four-phonon and isotope scattering, and wave-like tunnelling between branches, on forces from r²SCAN", "program": "The DFT code, phono3py 4.13 and FourPhonon 1.3, with our own scripts for the force constants", "known_error": "In our tests near 300 K, some in PBEsol, crystals that were too anharmonic for this method or had imaginary modes came out at 0.3 to 4 times the measured value."}, "notes": ["The crystal is taken as perfectly ordered, and any mixing of its elements on one kind of site, as in a solid solution, would usually lower the conductivity, and greatly if their masses differ widely.", "Wavevectors q are in the reciprocal axes of the conventional cell.", "The vibrations are calculated without spin–orbit coupling, which can shift them with such heavy atoms.", "The remaining notes are on the crystal's structure and ground state.", "The gap in r²SCAN is typically 20 to 30% too narrow, by our tests."], "caution": "Some of these results are doubtful; see the notes after them.", "structure": {"cell": {"a": 8.737, "c": 5.206}, "sites": [["Tl", "6c", 0.089, 0.3623, 0], ["As", "2b", "1/3", "2/3", 0.4849], ["O", "2b", "1/3", "2/3", 0.1552], ["O", "6c", 0.1249, 0.5253, 0.5853]], "relaxed_in": "r²SCAN", "starting_structure": "a calculated one from the Materials Project"}, "values": {"conductivity_W_per_m_K": null}, "ground_state": {"method": "r²SCAN", "program": "dft", "energy_above_hull_meV_per_atom": 0, "magnetic_order": "none"}, "notes_on_the_results": {"notes": ["The conductivity isn't settled, since at 600 K the calculated widths of its phonons are on average 13.6% of their frequencies, and we trust this perturbation theory only up to 8%. Without four-phonon scattering, whose calculated rates are unsure once they are so high, the mean width would be 5.5%. The fitted force constants give no imaginary phonon.", "The solution itself came to 0.49 W/(m K), as a mean over directions. That and the figures below may be far off, and count as no values. In our tests, crystals that were too anharmonic mostly came out at 0.4 to 0.9 times their measured conductivities, but CuI at 4 times. The force constants were fitted to the forces in 86 randomly displaced supercells, with Born charges found by perturbation theory with r²SCAN.", "By direction, the solution came to 0.42 W/(m K) in the plane of a and b, and 0.65 along c.", "The heat capacity is 1.82 MJ/(m³ K). In displacements as large as classical thermal motion's, the cubic forces are 26% of the harmonic ones. The strongest bonds set that figure, which says little of a loosely held atom. Over all the modes, most of which carry little heat, the phonons' widths are on average 13.6% of their frequencies, and would be 5.5% without four-phonon scattering. Four-phonon collisions make 37% of the scattering of those that carry the heat.", "Half of the heat is carried by phonons below 16 cm⁻¹, and nine tenths below 118, in a spectrum that reaches 808 and whose widest gap runs from 437 to 730. Half is carried by free paths of over 7.1 nm, in modes that hold 0.70% of the heat capacity. Half is carried by phonons that are faster than 1.1 km/s, and half by those that live longer than 5.8 ps. These medians follow whichever modes still carry the heat, so more scattering can raise them.", "By frequency, in steps of 50 cm⁻¹ from zero, the shares of the heat are 84, 5, 2, 1, 0, 0, 2 and 3%, with 4% above 400. By branch, counted from the lowest at each wavevector, the first 6 carry 27, 27, 24, 2, 1 and 0%, and the other 42 together 20%.", "These are the 8 modes with the largest shares of the heat on this mesh of 539 wavevectors, each with its number of equivalent wavevectors, its frequency, speed and lifetime, and their joint share: branch 1 at q = (1/7, 0, 1/11), ×12, 7 cm⁻¹, 1.1 km/s, 20 ps, 5.0%; branch 2 at q = (1/7, 0, 0), ×6, 8 cm⁻¹, 1.4 km/s, 24 ps, 4.9%; branch 3 at q = (1/7, 0, 1/11), ×12, 16 cm⁻¹, 1.9 km/s, 7.0 ps, 4.7%; branch 3 at q = (1/7, 0, 0), ×6, 10 cm⁻¹, 1.5 km/s, 18 ps, 4.6%; branch 3 at q = (0, 0, 1/11), ×2, 13 cm⁻¹, 2.1 km/s, 23 ps, 4.0%; branch 2 at q = (1/7, 0, 1/11), ×12, 10 cm⁻¹, 1.2 km/s, 15 ps, 3.9%; branch 1 at q = (1/7, 0, 2/11), ×12, 14 cm⁻¹, 1.3 km/s, 11 ps, 2.9%; branch 1 at q = (1/7, 0, 0), ×6, 6 cm⁻¹, 0.85 km/s, 30 ps, 2.5%. The modes nearest Γ also stand for the longer waves that the mesh misses, so their shares, and those of the lowest frequencies, depend on the mesh. The four-phonon rates are sampled at random, so the lifetime and share of a mode that is scattered mostly that way can be far off.", "It would be 33% higher without four-phonon scattering, the same with one isotope of each element, and the same by relaxation times. Tunnelling between modes gives 57% of it, or 0.28 W/(m K), which is left out of the shares of the heat above. Our own correction for the longest sound waves, which phono3py's mesh samples poorly, gives 6% of the conductivity. In grains of 100 nm, whose walls scatter every phonon, it is 0.47 W/(m K), or 96% as much. That includes 0.28 W/(m K) of tunnelling, which was calculated again with the walls' scattering added to the modes' widths. Of the heat in those grains, tunnelling aside, half is carried below 18 cm⁻¹ and nine tenths below 174, and the lowest three branches carry 75%. With tunnelling, the conductivity within such a grain is 0.40 W/(m K) along a, 0.40 along b and 0.61 along c. Tunnelling isn't calculated again for the mean values without four-phonon scattering and with one isotope of each element, but is held at 0.28 W/(m K).", "By the fitted force constants, the lowest optical mode at Γ is 32 cm⁻¹, moving the atoms mostly perpendicular to c, with 91% of its kinetic energy on Tl; and the lowest mode of the waves that double the cell, at M, is 13 cm⁻¹, moving the atoms mostly perpendicular to c, with 82% of its kinetic energy on Tl. Under 40 cm⁻¹ the fit can be off by tens of cm⁻¹, and can hide a weak instability. A mode can be low because its atoms are heavy, so these shares needn't show which atom is held most loosely.", "At 600 K its phonons are strongly damped. Heat then also shifts their frequencies, which is left out, and can change the value by a third or more.", "A separate calculation of its harmonic spectrum, by frozen waves, found no imaginary mode at its own wavevectors."]}, "run_times": {"this_property": ["Drawing of randomly displaced supercells: 2 s on 4 vCPUs (AMD EPYC).", "r²SCAN single point, 12 runs: from 20 s to 28 s (both of those: 48 atoms, 4 k-points) on 4 vCPUs (AMD EPYC), summing to 4.5 min.", "r²SCAN single point, 78 runs: from 9 s (80 atoms, 2 k-points) to 35 s (80 atoms, 4 k-points) on 16 vCPUs, summing to 20 min.", "r²SCAN DFPT permittivity and Born charges with their ground state (16 atoms, 45 k-points, further k-points of its own for the field's response): 22 s on 16 vCPUs (AMD EPYC).", "phono3py and FourPhonon, phonon Boltzmann transport with three-phonon scattering and randomly sampled four-phonon processes, after a fit of force constants to given forces (16 atoms, 539 three-phonon q-points): 3.7 min on 16 vCPUs (Intel Xeon).", "Together these used 6.6 vCPU-hours."]}}